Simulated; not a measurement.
{"formula": "HfTi3O8", "space_group": "P-1", "property": "point defect", "of": {"defect": "interstitial Hf"}, "method": {"name": "HSE06 supercell at one k-point, with the atoms held where r²SCAN left them after a search in PBEsol, and corrected for its size", "program": "VASP 6.6.1, with our DFT code for the band gap and the permittivities, and pydefect 0.10.1 for the correction", "known_error": "This sort of defect wasn't checked systematically, but donors' levels deeper than 0.1 eV were 0.3 eV from measured ones on average, and anion vacancies' 0.5 eV."}, "notes": ["Charges from +4 to +2 were calculated, in a supercell of 96 atoms whose images lie 10.3 Å apart. There, at one mean-value k-point, away from Γ, VASP relaxed six defect structures with PBEsol, and then, with r²SCAN, the best at each charge that the defect held. A relaxation stops, often at its first step in the second functional, once it is predicted to gain under 4 meV more in the first or 8 meV in the second, and that gain is counted. One that runs out of steps may have up to 50 meV left. The size correction (after Kumagai and Oba) uses a static permittivity of 20 to 37 by axis.", "VASP then ran HSE06 on three of the defect's structures and on the perfect cell, with the atoms held. Those are the states that were stable in r²SCAN or might become so, and the hybrid hasn't tested any other charge. The valence-band top is the perfect cell's highest level, moved by r²SCAN's step from its k-point to the true top, and the gap of 4.1 eV is HSE06's by our DFT code. These values leave out spin–orbit coupling, which hardly changes the ground state's gap.", "Where Hf has a partly filled d or f shell, its levels are less sure, since its structures and spins are r²SCAN's, and a hybrid too can misplace such a shell.", "Each charge's spin was chosen in PBEsol, at a k-point that splits degenerate levels, so a higher one may be the true one. Only its likeliest places were calculated, so a lower one may have been missed. Only the nearest neighbours are listed, so longer bonds may be left out.", "In such a compound of Ti, HSE06's gap may be too wide as well as too narrow, and the levels' depths err with it.", "The remaining notes are on the crystal's structure and ground state.", "The gap in r²SCAN is typically 20 to 30% too narrow, by our tests."], "values": {"host_band_gap_eV": 4.06, "stable_charges": null, "transition_levels": [{"charges": "+4/+3", "above_valence_band_eV": 2.93, "below_conduction_band_eV": 1.13}, {"charges": "+3/+1", "above_valence_band_eV": null, "below_conduction_band_eV": null}, {"charges": "+1/0", "above_valence_band_eV": null, "below_conduction_band_eV": null}]}, "structure": {"cell": {"a": 4.891, "b": 5.16, "c": 9.853, "alpha": 91.16, "beta": 90.99, "gamma": 99.23}, "sites": [["Hf", "2i", 0.2148, 0.2923, 0.228], ["Ti", "2i", 0.2172, 0.2761, 0.7245], ["Ti", "2i", 0.2349, 0.7904, 0.5234], ["Ti", "2i", 0.2372, 0.7901, 0.0265], ["O", "2i", 0.0377, 0.0412, 0.3764], ["O", "2i", 0.0461, 0.0427, 0.8702], ["O", "2i", 0.0598, 0.5562, 0.3781], ["O", "2i", 0.0687, 0.5327, 0.881], ["O", "2i", 0.4231, 0.6312, 0.6524], ["O", "2i", 0.4411, 0.1368, 0.5934], ["O", "2i", 0.4409, 0.6567, 0.1605], ["O", "2i", 0.4441, 0.1448, 0.0863]], "relaxed_in": "r²SCAN", "starting_structure": "an ordered model of a disordered alloy, made by putting other elements into a structure from the Materials Project or the Crystallography Open Database and relaxing it with the learned potential PET-OMat"}, "ground_state": {"method": "r²SCAN", "program": "our DFT code", "energy_above_hull_meV_per_atom": 50, "magnetic_order": "none"}, "notes_on_the_results": {"notes": ["As the Fermi level rises through the gap, the defect's charge seems to go from +4 to +3, then +1, then 0. (+4/+3) lies 2.93 eV above the valence-band top and 1.13 eV below the conduction-band bottom. (+3/+1) isn't settled: at a charge of +1, its electron might trap itself in so polar a crystal, and no distortion that would trap it was calculated. (+1/0) isn't settled: at a charge of +1, its electron might trap itself in so polar a crystal, and no distortion that would trap it was calculated. It isn't known whether the defect can turn negative.", "Counting from the valence-band top, the study from r²SCAN's energies, in the same gap, has (+4/+3) at 2.93 eV; (+3/+2) at 3.38 eV; (+2/+1) not settled; (+1/0) not settled. Not all of that study's levels are settled.", "At a charge of +4, it has 7 O at 1.99 to 2.34 Å, and one Ti atom has moved 0.8 Å away from it. At a charge of +3, with one unpaired electron and 78% of the atoms' spin on one Ti, it has 7 O at 1.99 to 2.42 Å. At a charge of +2, it has 7 O at 2.02 to 2.40 Å."]}, "run_times": {"this_property": ["Our DFT code, r²SCAN single point (24 atoms, 40 k-points): 13 s on 4 vCPUs (AMD EPYC).", "Our DFT code, HSE06 single point with band energies (24 atoms, 50 k-points, bands at 5 k-points): 3.5 min on 16 vCPUs (AMD EPYC).", "Our DFT code, r²SCAN single point with band energies (24 atoms, 96 k-points, bands at 4 k-points): 9 s on 16 vCPUs (AMD EPYC).", "Our DFT code, r²SCAN DFPT Γ-point phonons, permittivity and Born charges with their ground state (24 atoms, 64 k-points, 64-point k-mesh for the density and further k-points of its own for the field's response): 1.7 min on 16 vCPUs (AMD EPYC).", "pydefect, finite-size charge corrections, 12 runs: 2 to 3 s each on 4 vCPUs, summing to 29 s.", "Its runs, timed or not, include those on the perfect crystal, and the semilocal search for the defect's structures."]}}